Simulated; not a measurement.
{"material": "amorphous SnO₂", "defect": "Cl in place of O", "method": "These results are calculated by density functional theory, in the hybrid HSE06 unless a key names another functional. The film is modelled by 6 periodic cells, with no surface, which were chosen from 8 for a low energy and a wide gap. First the learned potential PET-MAD-S 1.6 quenched them from the melt at about 60 K/ps, with springs to keep hot anions from pairing. r²SCAN then aged each by keeping whichever of over 100 local disturbances lowered it, and r²SCAN+rVV10 relaxed it to zero stress. Plain r²SCAN then relaxed its atoms once more. Each site is a random O atom of a cell. The film only relaxes about the defect, and isn't melted or annealed with it, so an impurity that was there during growth may be bonded otherwise. Our plane-wave PAW DFT code relaxed each charge at fixed volume and spin, first in r²SCAN (500 eV) from distorted starts and from the neighbouring charges' structures, and then in HSE06 (450 eV) from the best of those, at the k-point (¼, ¼, ¼), with Γ too for the band edges. Spin–orbit coupling and zero-point motion are left out. Charged cells have Kumagai and Oba's correction, and vertical levels that of Gake et al., both in our own code, with the film's dielectric constants from perturbation theory in r²SCAN, at Γ in one to three of its cells.", "known_error": "In our tests, mostly on vacancies, H and main-group guests in oxides and nitrides, a site's thermodynamic level in HSE06 moved by 0.05 eV in VASP at the same structures (root mean square), by 0.2 in a cell four times as large, and by 0.2 with 60% more starts, which moved a mean of six sites by 0.1. Most hardly moved, and a few by 1 eV or more. Those starts moved HSE06's vertical levels by 0.4 eV, and formation energies in both HSE06 and r²SCAN by 0.2, apart from two sites in Si₃N₄. Where we compared them, HSE06's gaps of such cells lay from about 1.5 eV under measured ones (SiO₂ and AlN) to about 1 over (Nb₂O₅), so whether a level near an edge is in a real film's gap isn't settled.", "check_against_measurements": "In HSE06, eleven vertical levels in amorphous oxides were 0.9 eV from measured absorption, photoemission and detrapping energies (root mean square), which misses our bar of 0.6, though an absorption also has the attraction that these leave out. The error in a change was 1.2 eV, against 2.1 for predicting none. HSE06's thermodynamic levels in two silicate glasses failed against redox potentials in melts: under 80% of pairs were in order, and changes were worse than predicting none. A melt compensates each charge and these cells don't, and the errors follow the defect's charge, by about 1 eV for each unit.", "definitions": "A level is the Fermi level at which two relaxed charges are equal in energy, whatever barrier lies between them. A vertical level keeps the atoms of its first charge, and has no attraction between electron and hole. Each method's edges are its own highest filled and lowest empty levels of the same cell with nothing added. They can be tail states, and they and the film's own traps can lie on the miscoordinated atoms that a fast quench leaves. U is the level at which a charge gains an electron less that at which it loses one. It is given only at sites where every carrier is on or beside the defect, so its mean needn't be the difference of the mean levels. A carrier counts as spread if under about half of it lies in a sphere of 15 atoms' volume. So small a cell can't hold a shallow, hydrogen-like state. A state with no unpaired electron is spin-restricted. Each method has its own state of each charge, which is the lowest that it found, except that one with a spread carrier has to be 0.7 eV lower to count, and one with a carrier trapped elsewhere 0.5 eV. Charges that weren't tried can be lower, as the film itself can trap further carriers. A bond is any contact within 0.45 Å of the covalent radii's sum that no third atom bridges at over 80°. Formation energies have the Fermi level at the method's own valence edge, and exchange atoms with Cl₂ molecules and O₂ molecules. They leave out what the glass itself gained, where undoing the defect shows a gain. An atom's spin or share is that in its Voronoi cell.", "charges_tried": ["+1", "0", "−1"], "site": "2 of 6", "place_angstrom": [6.3, 10.06, 5.16], "bonds_of_the_O_that_was_there_in_r2scan": "Sn at 2.01, Sn at 2.09, Sn at 2.13 Å", "the_host_cells_atoms_by_number_of_bonds_in_r2scan": {"O": {"2": 4, "3": 56, "4": 10}, "Sn": {"5": 3, "6": 23, "7": 9}}, "structure_before_relaxing_made_from_the_r2scan_host": {"lattice_angstrom": [[10.684, 0.079, 0.091], [0.08, 10.885, -0.534], [0.09, -0.547, 10.943]], "positions_angstrom": {"O1": [8.54, 5.95, 9.54], "O2": [9.64, 9.65, 10.54], "O3": [2.0, 9.59, 6.61], "O4": [3.53, 5.63, 8.74], "O5": [5.87, 1.41, 10.62], "O6": [6.85, 0.11, 1.26], "O7": [3.87, 0.98, 1.04], "O8": [8.91, 6.04, 1.43], "O9": [4.25, 3.49, 10.02], "O10": [4.95, 7.93, 4.09], "O11": [1.84, 1.67, 6.07], "O12": [7.99, 8.51, 0.15], "O13": [8.83, 10.23, 6.67], "O14": [2.06, 0.23, 3.37], "O15": [10.3, 2.63, 3.07], "O16": [9.16, 7.64, 7.23], "O17": [1.13, 5.46, -0.35], "O18": [10.37, 3.08, 8.44], "O19": [6.33, 6.54, 7.89], "O20": [7.32, 1.77, 6.34], "O21": [7.61, 7.57, 5.33], "O22": [5.47, 6.43, 10.62], "O23": [8.42, 0.75, 9.79], "O24": [5.09, 8.65, 7.17], "O25": [8.56, 5.65, 3.9], "O26": [0.25, 7.4, 5.25], "O27": [2.28, 2.73, 3.47], "O28": [2.45, 8.67, 4.12], "O29": [8.01, 2.98, 4.08], "O30": [2.71, 10.86, 9.08], "O31": [10.23, 0.19, 2.75], "O32": [5.16, 9.18, 9.87], "O33": [7.83, -0.03, 3.62], "O34": [2.99, 7.88, 9.74], "O35": [8.17, 4.74, 6.55], "O36": [3.17, 7.04, 6.53], "O37": [9.96, 8.47, 2.33], "O38": [4.56, 3.54, 1.83], "O39": [2.04, 3.08, 0.85], "O40": [3.33, 5.92, 1.43], "O41": [6.21, 5.95, 1.94], "O42": [7.56, 8.81, 8.74], "O43": [4.84, 2.38, 5.44], "O44": [2.49, 4.12, 6.51], "O45": [5.7, 3.92, 7.39], "O46": [1.6, 10.46, 0.39], "O47": [0.34, 8.66, 8.39], "O48": [0.48, 5.07, 2.32], "O49": [5.03, 0.73, 3.43], "O50": [10.56, 10.27, 4.71], "O51": [9.55, 3.29, 11.33], "O52": [2.69, 5.81, 3.93], "O53": [1.7, 7.96, 1.78], "O54": [6.39, -0.06, 8.2], "O55": [0.21, 0.35, 8.24], "O56": [5.79, 5.1, 4.61], "O57": [9.85, 1.99, 6.09], "O58": [2.15, 2.53, 8.98], "O59": [0.2, 1.68, 0.08], "O60": [10.86, 7.25, 10.48], "O61": [7.4, 2.97, 1.64], "O62": [7.15, 8.34, 2.58], "O63": [0.75, 5.83, 7.62], "O64": [4.14, 1.62, 8.04], "O65": [10.81, 4.8, 5.43], "O66": [3.81, -0.05, 5.98], "O67": [7.86, 2.95, 8.66], "O68": [4.33, 9.07, 1.82], "O69": [6.73, 4.84, -0.43], "Sn70": [3.39, 7.47, 2.79], "Sn71": [6.72, -0.47, 10.16], "Sn72": [9.26, 6.26, 5.73], "Sn73": [3.28, 1.38, 4.55], "Sn74": [2.43, 4.4, 2.45], "Sn75": [11.27, 3.11, 10.31], "Sn76": [6.7, 6.65, 3.78], "Sn77": [5.98, 9.79, 3.19], "Sn78": [-0.05, 9.17, 6.4], "Sn79": [3.5, 9.87, 0.16], "Sn80": [9.11, 4.2, 2.53], "Sn81": [7.84, 2.51, 10.61], "Sn82": [1.68, 6.39, 9.24], "Sn83": [3.55, 2.18, -0.57], "Sn84": [7.34, 6.72, 0.41], "Sn85": [6.68, 3.61, 5.5], "Sn86": [8.7, 9.86, 1.45], "Sn87": [0.61, 3.25, 6.6], "Sn88": [1.08, 1.45, 1.98], "Sn89": [4.81, 7.34, 8.83], "Sn90": [10.78, 6.82, 1.3], "Sn91": [2.24, 0.61, 7.71], "Sn92": [4.94, 5.12, 0.56], "Sn93": [7.27, 4.88, 8.37], "Sn94": [0.85, 9.46, 3.05], "Sn95": [3.68, 8.76, 5.74], "Sn96": [0.62, 10.27, 9.58], "Sn97": [3.81, 3.76, 8.0], "Sn98": [8.89, 1.33, 7.81], "Sn99": [5.7, 1.81, 1.82], "Sn100": [1.74, 5.98, 5.78], "Sn101": [5.56, 0.88, 6.69], "Sn102": [9.27, 7.87, 9.33], "Sn103": [7.16, 8.94, 6.75], "Sn104": [9.19, 1.29, 4.32], "Cl105": [6.3, 10.06, 5.16]}}, "gap_in_hse06_ev": 2.18, "gap_in_r2scan_ev": 1.09, "levels": [{"charges": "+1/0", "above_valence_edge_in_hse06_ev": null, "below_conduction_edge_in_hse06_ev": null, "notes_on_hse06": ["Here there is no value, as a carrier is spread over the cell at charge 0."]}, {"charges": "0/−1", "above_valence_edge_in_hse06_ev": null, "below_conduction_edge_in_hse06_ev": null, "notes_on_hse06": ["Here there is no value, as a carrier is spread over the cell at charge 0 and −1."]}], "states_in_hse06": [{"charge": "+1", "unpaired_electrons": 0, "lowest_of_the_charges_tried_at_fermi_levels": "throughout the gap", "formation_energy_in_hse06_ev": -0.18, "formation_energy_in_r2scan_ev": 0.8, "correction_included_in_hse06_ev": 0.21, "bonds_of_the_added_Cl": "Sn at 2.49, Sn at 2.52, Sn at 2.63 Å", "unpaired_electrons_tried_in_either_method": [0], "starts": {"HSE06": 1, "r²SCAN": 6}, "largest_force_ev_per_angstrom": 0.016, "relaxed_positions_of_atoms_that_moved_over_0.15_angstrom": {"O6": [6.49, 0.05, 1.25], "O10": [4.87, 7.76, 4.11], "O16": [9.05, 7.53, 7.31], "O31": [10.42, 0.18, 2.76], "O33": [7.95, 0.06, 3.28], "O42": [7.57, 8.82, 8.91], "Sn77": [6.02, 9.9, 2.43], "Sn86": [9.02, 9.83, 1.41], "Sn99": [5.59, 1.92, 1.76], "Sn101": [5.53, 0.98, 6.82], "Sn103": [7.23, 8.61, 6.96], "Cl105": [6.62, 10.06, 4.84]}}, {"charge": "0", "unpaired_electrons": 1, "carriers": "some spread over the cell", "bonds_of_the_added_Cl": "Sn at 2.50, Sn at 2.52, Sn at 2.63 Å", "atoms_with_most_spin": [{"atom": "Sn104", "spin": 0.04, "from_the_added_atom_angstrom": 3.6, "bonds": "O at 2.04, O at 2.05, O at 2.06, O at 2.09, O at 2.20, O at 2.48 Å"}], "unpaired_electrons_tried_in_either_method": [1], "starts": {"HSE06": 3, "r²SCAN": 11}, "largest_force_ev_per_angstrom": 0.018, "relaxed_positions_of_atoms_that_moved_over_0.15_angstrom": {"O6": [6.49, 0.05, 1.25], "O10": [4.87, 7.76, 4.12], "O16": [9.05, 7.52, 7.32], "O31": [10.41, 0.17, 2.75], "O33": [7.95, 0.05, 3.27], "O42": [7.57, 8.82, 8.92], "O62": [7.06, 8.23, 2.51], "Sn77": [6.04, 9.89, 2.43], "Sn86": [9.03, 9.84, 1.41], "Sn99": [5.59, 1.92, 1.77], "Sn101": [5.54, 0.98, 6.82], "Sn103": [7.23, 8.62, 6.96], "Cl105": [6.63, 10.06, 4.85]}}, {"charge": "−1", "unpaired_electrons": 0, "carriers": "some spread over the cell", "bonds_of_the_added_Cl": "Sn at 2.51, Sn at 2.52, Sn at 2.62 Å", "other_minima": [{"uncorrected_energy_over_this_in_hse06_ev": 0.7, "unpaired_electrons": 2}], "unpaired_electrons_tried_in_either_method": [0, 2], "starts": {"HSE06": 2, "r²SCAN": 19}, "largest_force_ev_per_angstrom": 0.012, "relaxed_positions_of_atoms_that_moved_over_0.15_angstrom": {"O6": [6.48, 0.06, 1.24], "O10": [4.87, 7.76, 4.13], "O13": [8.83, 10.13, 6.78], "O16": [9.04, 7.51, 7.33], "O31": [10.41, 0.17, 2.75], "O33": [7.94, 0.03, 3.27], "O42": [7.57, 8.82, 8.92], "O62": [7.05, 8.21, 2.51], "Sn77": [6.05, 9.89, 2.43], "Sn86": [9.03, 9.84, 1.4], "Sn99": [5.58, 1.92, 1.78], "Sn101": [5.54, 0.98, 6.82], "Sn103": [7.23, 8.62, 6.97], "Cl105": [6.63, 10.05, 4.86]}}]}